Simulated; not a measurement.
{"formula": "Tb4GaSbS9", "space_group": "Aea2", "property": "the gap in a hybrid made for molecules, with unscreened exchange at long range", "method": {"name": "a long-range corrected hybrid, starting from the crystal as relaxed in r²SCAN", "program": "dft", "settings": {"hybrid": "LC-wPBE"}, "run_in": "LC-ωPBE", "as_run": ["The DFT code calculated the crystal as relaxed in r²SCAN, with no atom moved, in LC-ωPBE, which has no exact exchange at short range and 100% at long range, on PBE."], "in_general": "CAM-B3LYP (Yanai et al., 2004) and LC-ωPBE (Vydrov and Scuseria, 2006) lack a crystal's screening. Spin–orbit coupling and zero-point motion are left out. Allowing for those, in our tests CAM-B3LYP's gaps were 1 to 3 eV too wide in semiconductors and main-group oxides, and LC-ωPBE's 4 to 5, reaching 5 and 7 with partly filled d shells. CAM-B3LYP was within about 1 eV in alkali halides and alkaline-earth fluorides. The DFT code gives the levels and the moments. Our own scripts find the band edges, taking levels between the k-mesh's points from a like hybrid of shorter range.", "caveats": ["The 4f electrons of Tb are held in the core, so these bands lack their levels, some of which may really lie inside a gap.", "Our PAW files hold the 4f electrons of Tb in the core, as those of a trivalent ion, so its 4f moments and levels are left out unless a method treats that shell by name."]}, "notes": ["The DFT code calculated the crystal as relaxed in r²SCAN, with no atom moved, in LC-ωPBE, which has no exact exchange at short range and 100% at long range, on PBE.", "The 4f electrons of Tb are held in the core, so these bands lack their levels, some of which may really lie inside a gap."], "values": {"band_gap_by_LC-ωPBE_in_eV": 7.91}, "structure": {"cell": {"a": 13.535, "b": 13.895, "c": 14.151}, "sites": [["Tb", "8b", 0.0997, 0.1719, 0], ["Tb", "8b", 0.104, 0.1096, 0.4526], ["Tb", "8b", 0.1857, 0.1661, 0.7187], ["Tb", "8b", 0.1878, 0.3904, 0.4916], ["Ga", "8b", 0.0906, 0.3949, 0.2272], ["Sb", "8b", 0.114, 0.4207, 0.7635], ["S", "4a", 0, 0, 0.0078], ["S", "4a", 0, 0, 0.6349], ["S", "8b", 0.0125, 0.1927, 0.8199], ["S", "8b", 0.0694, 0.2538, 0.5751], ["S", "8b", 0.0816, 0.0941, 0.2561], ["S", "8b", 0.0997, 0.4093, 0.9361], ["S", "8b", 0.1886, 0.3011, 0.1324], ["S", "8b", 0.1972, 0.4867, 0.3154], ["S", "8b", 0.2444, 0.2324, 0.3868], ["S", "8b", 0.2466, 0.0579, 0.0711]], "relaxed_in": "r²SCAN", "starting_structure": "a measured one from the Crystallography Open Database"}, "notes_on_the_results": {"notes": ["Band gap (LC-ωPBE): 7.91 eV, indirect, from a point near k = (0.35, 0.03, 0) to the zone-boundary point k = (0.5, 0, 1). The least direct gap is 7.95 eV, at a point near k = (0.28, 0, 0.01). r²SCAN's own gap is 2.60 eV, from a point near k = (0.35, 0.03, 0) to the zone-boundary point k = (0, 0, 1), and its least direct gap is 2.65 eV. Here k is in the reciprocal axes of the conventional cell."]}, "run_times": {"this_calculation": ["LC-ωPBE single point (60 atoms, 4 k-points): 5.7 min on 32 vCPUs (AMD EPYC).", "The DFT code, double-range-separated hybrid single point with band energies (60 atoms, 4 k-points, bands at 6 k-points): 25 min on 32 vCPUs (AMD EPYC).", "Together these used 16 vCPU-hours."]}}